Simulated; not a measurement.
{"property": "XPS core-level shifts at a defect", "host": "zinc-blende GaP", "formula": "GaP", "space_group": "F-43m", "defect": "Nb on a site of Ga", "symbol": "Nb_Ga(+2)", "charge": 2, "series": ["Core-level shifts of the host's atoms around a guest on a site of Ga in zinc-blende GaP"], "method": "Every value is calculated by DFT, and not measured, in the plane-wave PAW program VASP 6.6.1. The cell has 216 sites, on a lattice from r²SCAN in our DFT code, with one mean-value k-point, a cutoff of 410 eV, a finer grid for the density than usual and the PAW files Ga_GW, Nb_sv and P_GW. The Ga that gets a hole has Ga_d_GW instead, whose d shell is in the valence, both with the hole and without, but not in the relaxation or the table of atoms. The start is the lowest state of this charge in an earlier search of many sites, shapes and spins, in r²SCAN and HSE06. Its relaxation is in the meta-GGA r²SCAN, as a closed shell. That state's bonds, charges and core levels are used to choose at most three atoms, within 5.5 Å of the defect. On that structure, r²SCAN, the screened hybrid HSE06 and the GGA PBEsol give each one's binding energy as the difference of two total energies (ΔSCF), without and with a whole core hole. Its electron leaves the cell, the valence electrons relax, and the atoms and the other core electrons are held. The hole has no spin, and there is no spin–orbit coupling. Such an energy holds a constant of the PAW file, so only its shift is given, from a reference in the same supercell. Our own code aligns each cell with the perfect one by its far atoms' core levels, and takes out the potential of a charged defect's images, as Kumagai and Oba's point charges (Phys. Rev. B 89, 195205) in the crystal's calculated static permittivity. Bader charges are from critic2, with the smooth valence density summed in the whole density's basins, so they can differ from all-electron ones. The warm-ups start from neutral atoms' density, which in a charged cell draws a harmless warning from VASP's mixer (BRMIX).", "definitions": "A positive shift is to a higher binding energy. It's that between two peaks of one sample, with one Fermi level, in the limit of few defects. A defect that moves the Fermi level also moves all the peaks together, which isn't counted. A charged defect's own potential is counted, with no screening by free carriers or by a nearby defect of the other sign. The initial-state part is from the Kohn–Sham core level in the ground state, and the screening part is the rest, which is negative where the electrons screen the hole better than at the reference. The final state is the one that an SCF with a closed shell reached, and there are no satellites, widths or intensities. Few atoms lie beside a dilute defect, so a shift doesn't show that its peak could be seen. A small v is a vacancy.", "lab_check": "This method missed its lab check, whose mark was a mean miss of 25%. On 36 shifts of a host's atom with one or two known bonds changed, r²SCAN's mean miss was 0.63 eV, or 56% of the measured shifts' mean size (59% in HSE06 and 52% in PBEsol). Of the 34 that were measured at 0.3 eV or more, it gave 33 the right sign and 1 almost no shift, but it gave the smaller shift of Si–H in silicon the wrong sign. All are lines of O, C, Si, Ge or As, so no metal's line was checked, and none was measured at a lone defect in a bulk crystal. They are of the same bond at a surface, at an interface or in a film, where its strain, screening and charge differ. Our shift was too large in 13 of the 14 where our defect was charged (mostly O–H), and too small in 15 of the 22 where it was neutral. On 6 shifts between two forms of a guest, mostly in heavily doped or implanted samples, r²SCAN's mean miss was 2.55 eV (89%), with every sign right. Most of that miss is from two shifts in SiO₂ between forms of opposite charge, which it made about 2.5 times too large.", "known_error": "In our tests in r²SCAN, a cell about twice as large moved 35 shifts at 16 charged defects by a mean 0.02 eV (1.5% of their mean size) and at most 0.08, and 12 shifts at 6 neutral ones by a mean 0.04 eV (6%) and at most 0.15, at a deep defect in silicon. A cutoff of 600 eV with harder PAW files for the light elements moved 20 shifts by a mean 0.01 eV (0.7%). Like atoms' core levels in the perfect cells differ by up to 0.04 eV, and mostly by under 0.01, so a shift of under 0.1 eV means little. Searching 47 defects again, with three times the random moves, found a state that was over 0.1 eV lower at 5 of their 154 stable charges (3%), all in oxides.", "notes": ["Nb's own line isn't given, as this defect is the reference for Nb's other forms in this crystal.", "With one k-point, atoms that should be alike beside a deep defect in silicon can differ in their places and shifts, and the most shifted of them is the one given. This host has shown the same error.", "In our tests on a few gas molecules, the frozen core of this PAW file for P made P 2p shifts about 8% larger than all-electron ΔSCF's in PySCF."], "lines": [{"line": "P 2p", "atom": "P2", "which": "the P whose bonds the defect changes most, or one of several such, which is on or near a site of its own, 2.4 Å from the nearest part of the defect", "neighbours_in_r²SCAN": "1 Nb at 2.39 Å and 3 Ga at 2.43 Å", "Bader_charge_in_r²SCAN_e": -0.91, "against": "the line of P in the perfect crystal", "note": "With the hole the lowest empty level lies only 0.14 eV in PBEsol above the highest filled one, at this k-point. So some charge may have fallen towards that hole, or another final state may lie close by, and this shift is less sure.", "shift_eV": {"r²SCAN": 0.61, "HSE06": 0.69, "PBEsol": 0.55}, "agreement_between_methods": "The three methods agree on the sign. They span 0.14 eV, or 23% of their mean size.", "parts_in_r²SCAN_eV": {"initial_state": 0.7, "screening": -0.09}, "alignment_and_images_included_in_r²SCAN_eV": 0.43, "reference_sites_in_r²SCAN": [{"neighbours": "4 Ga at 2.36 Å", "Bader_charge_e": -0.8}]}, {"line": "Ga 2p", "atom": "Ga16", "which": "of the Ga at and around the defect, the one with the largest initial-state shift, which is on or near a site of its own, 3.9 Å from the nearest part of the defect", "neighbours_in_r²SCAN": "4 P at 2.35 to 2.43 Å", "Bader_charge_in_r²SCAN_e": 0.8, "against": "the line of Ga in the perfect crystal", "note": "With the hole the lowest empty level lies only 0.19 eV in PBEsol above the highest filled one, at this k-point. So some charge may have fallen towards that hole, or another final state may lie close by, and this shift is less sure.", "shift_eV": {"r²SCAN": 0.61, "HSE06": 0.64, "PBEsol": 0.56}, "agreement_between_methods": "The three methods agree on the sign. They span 0.08 eV, or 13% of their mean size.", "parts_in_r²SCAN_eV": {"initial_state": 0.65, "screening": -0.04}, "alignment_and_images_included_in_r²SCAN_eV": 0.42, "reference_sites_in_r²SCAN": [{"neighbours": "4 P at 2.36 Å", "Bader_charge_e": 0.8}]}], "structure_in_r²SCAN": {"shape": "One Nb lies on a 4-fold site of Ga, with 4 P at 2.39 to 2.40 Å.", "largest_force_eV_per_Å": 0.02, "triplet_above_the_closed_shell_at_this_structure_and_k_point_eV": 0.48, "nearest_and_most_shifted_atoms": {"columns": "atom, x, y and z (Å from the defect's middle), Bader charge (e), and initial-state shift (eV; Ga 2p and P 2p) from its own site in the perfect crystal, or for one of the defect's own atoms from its reference. The initial-state shifts of Ga are rough here, with the d shell frozen, which has moved them by up to 0.6 eV, or more than their size", "rows": ["Nb1 0.000 0.000 0.000 +1.52 –", "P2 -1.384 1.377 -1.383 -0.91 +0.70", "P3 -1.404 -1.377 1.371 -0.91 +0.69", "P4 1.370 -1.378 -1.404 -0.91 +0.69", "P5 1.374 1.404 1.375 -0.91 +0.69", "Ga6 2.757 -0.037 2.758 +0.80 +0.70", "Ga7 2.756 -2.763 0.032 +0.80 +0.70", "Ga8 0.031 -2.763 2.758 +0.80 +0.70", "Ga9 2.761 2.781 -0.060 +0.80 +0.68", "Ga10 -0.061 2.781 2.761 +0.80 +0.68", "Ga11 2.759 0.054 -2.785 +0.80 +0.68", "Ga12 -2.786 0.054 2.760 +0.80 +0.68", "Ga13 -0.061 -2.766 -2.785 +0.80 +0.68", "Ga14 -2.786 -2.765 -0.060 +0.80 +0.68", "Ga15 0.034 2.776 -2.782 +0.80 +0.70", "Ga16 -2.783 2.776 0.035 +0.80 +0.70", "Ga17 -2.783 -0.041 -2.781 +0.80 +0.70"]}, "primitive_cell_Å": ["2.7260 -2.7260 0.0000", "-2.7260 0.0000 -2.7260", "2.7260 2.7260 0.0000"], "supercell_matrix": [[-3, -6, -3], [-3, 0, 3], [-3, 0, -3]], "nearest_image_Å": 16.4}, "run_times": ["r²SCAN relaxation in VASP, with core levels and a triplet's single point (216 atoms): 1,925 s on 16 vCPUs (Intel Xeon).", "r²SCAN relaxation of the perfect cell in VASP, with core levels (216 atoms): 505 s on 16 vCPUs (AMD EPYC).", "r²SCAN single point in VASP, and its Bader charges in critic2, 2 runs (216 atoms): 823 to 907 s each on 16 vCPUs (AMD EPYC).", "r²SCAN single points without a core hole and with each, in VASP, from a semilocal warm-up, 4 runs (216 atoms): 912 to 1,535 s each on 16 vCPUs (AMD EPYC, Intel Xeon).", "HSE06 single point without a core hole, in VASP, from a semilocal warm-up, 4 runs (216 atoms): 1,418 to 2,178 s each on 16 vCPUs (AMD EPYC).", "HSE06 single point with a core hole, in VASP, from a semilocal warm-up, 4 runs (216 atoms): 1,848 to 2,580 s each on 16 vCPUs (AMD EPYC).", "PBEsol single points without a core hole and with each, in VASP, from a semilocal warm-up, 4 runs (216 atoms): 366 to 916 s each on 16 vCPUs (AMD EPYC, Intel Xeon).", "PBEsol single point without a core hole, in VASP, from a semilocal warm-up (216 atoms): 176 s on 16 vCPUs (Intel Xeon)."]}